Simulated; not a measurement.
{"formula": "Sr2Mg4Au3Zn", "space_group": "P-4m2", "property": "relaxed structure and formation energy", "method": {"name": "r²SCAN", "program": "our DFT code", "known_error": "On alloys and other crystals with few anions or none in our tests, it missed measured formation enthalpies by 0.05 eV per atom and volumes by 1.5% on average. Its competing phases and elements may have used any of our builds. Put on one zero, their energies agreed within 0.13 meV per atom in nine of ten, but about one magnetic run in fifty ended in another state."}, "notes": ["A learned potential took the relaxation's first steps, and DFT finished it. No distortion of lower symmetry was looked for, except any that an order of spins or orbitals brings, so the crystal may be unstable against one.", "The values with spin–orbit coupling rest on a further run, with no atom moved. All the others leave it out. In our tests on six compounds, our DFT code and VASP differed by 0.01 eV per atom on average in the coupling's effect on the formation energy.", "The hull is built from a list of measured and predicted phases of these elements, in the same method. Most of those were relaxed by a learned potential and then loosely by DFT, which in a few left the potential's cell as it was.", "In our tests the cohesive energies of 22 transition metals missed by 0.4 eV per atom on average, and a compound carries its elements' errors in proportion.", "The states at the Fermi level are averaged over about 0.1 eV.", "A label such as Mg1 counts that element's sites, in the structure's order.", "The formation energy is relative to fcc Sr (ferromagnetic in r²SCAN, unlike the real metal; the moments lower that metal by about 8 meV per Sr atom), hcp Mg, fcc Au and hcp Zn.", "Our list of phases has no other structure of this formula, so none was compared."], "structure": {"cell": {"a": 4.697, "c": 10.844}, "sites": [["Sr", "2g", 0, 0.5, 0.2623], ["Mg", "1a", 0, 0, 0], ["Mg", "1b", 0.5, 0.5, 0], ["Mg", "2g", 0, 0.5, 0.6206], ["Au", "1c", 0.5, 0.5, 0.5], ["Au", "2g", 0, 0.5, 0.8671], ["Zn", "1d", 0, 0, 0.5]], "relaxed_in": "r²SCAN", "before_relaxation": {"source": "a calculated one from the Alexandria database", "space_group": "P-4m2", "cell": {"a": 4.817, "c": 10.592}, "sites": [["Sr", "2g", 0, 0.5, 0.2637], ["Mg", "1a", 0, 0, 0], ["Mg", "1b", 0.5, 0.5, 0], ["Mg", "2g", 0, 0.5, 0.6187], ["Au", "1c", 0.5, 0.5, 0.5], ["Au", "2g", 0, 0.5, 0.8711], ["Zn", "1d", 0, 0, 0.5]]}}, "values": {"formation_energy_eV_per_atom": -0.499, "energy_above_hull_meV_per_atom": 67, "cohesive_energy_eV_per_atom": 2.72, "band_gap_eV": 0.0, "states_at_fermi_level_per_eV_per_atom": 0.49, "unenhanced_sommerfeld_coefficient_mJ_per_K2_per_mol_of_atoms": 1.16, "density_g_per_cm3": 6.45, "volume_Å3_per_atom": 23.93, "magnetic_order": "none", "formation_energy_with_spin_orbit_eV_per_atom": -0.512, "band_gap_with_spin_orbit_eV": 0.0, "states_at_fermi_level_with_spin_orbit_per_eV_per_atom": 0.49, "dimensions_of_bonding": 3, "is_polar": false, "nearest_neighbours_Å": {"Mg–Au": 2.67, "Mg–Zn": 2.69, "Sr–Au": 3.49}, "neighbours": {"Sr": "6 Au (2 at 3.49 and 4 at 3.61 Å), 2 Zn at 3.49 Å and 8 Mg (4 at 3.56 and 4 at 3.69 Å)", "Mg1 and Mg2": "4 Au at 2.76 Å, 4 Mg at 3.32 Å and 4 Sr at 3.69 Å [distorted cuboctahedron]", "Mg3": "3 Au (1 at 2.67 and 2 at 2.69 Å), 2 Zn at 2.69 Å and 4 Sr at 3.56 Å", "Au1": "4 Mg at 2.69 Å, 4 Zn at 3.32 Å and 4 Sr at 3.49 Å", "Au2": "5 Mg (1 at 2.67 and 4 at 2.76 Å) and 4 Sr at 3.61 Å", "Zn": "4 Mg at 2.69 Å, 4 Au at 3.32 Å and 4 Sr at 3.49 Å"}, "lowest_mixture_of_other_formulas": [{"formula": "Sr2Mg4Au3", "space_group": "P-62m", "share_of_atoms": 0.675, "formation_energy_eV_per_atom": -0.606, "structure_is_by_analogy": true}, {"formula": "SrZn5", "space_group": "Pnma", "share_of_atoms": 0.12, "formation_energy_eV_per_atom": -0.26, "structure_is_from": "the Materials Project"}, {"formula": "Sr2Mg12Au7", "space_group": "P-6", "share_of_atoms": 0.105, "formation_energy_eV_per_atom": -0.567, "structure_is_from": "Alexandria"}, {"formula": "SrMg2Au2", "space_group": "I4/mmm", "share_of_atoms": 0.1, "formation_energy_eV_per_atom": -0.664, "structure_is_from": "OQMD"}], "energy_above_that_mixture_meV_per_atom": 67}, "notes_on_the_results": {"notes": ["No lower state came from starting with parallel spins."]}, "run_times": {"relaxation_and_ground_state": ["The learned potential PET-MAD, first guess at the structure, which DFT may not use (10 atoms): 17 s on 4 vCPUs (AMD EPYC).", "Our DFT code, r²SCAN single point, 5 runs (10 atoms): from 14 s (128 k-points, light settings) to 30 s (75 k-points, spin-polarised) on 4 vCPUs (AMD EPYC), summing to 2.0 min.", "Our DFT code, r²SCAN relaxation (10 atoms, 192 k-points, 5 steps): 11 s on 16 vCPUs (AMD EPYC).", "Our DFT code, r²SCAN single point with band energies (10 atoms, 196 k-points, bands at 111 k-points): 17 s on 16 vCPUs (AMD EPYC).", "Our DFT code, r²SCAN single point with density of states (10 atoms, 72 k-points, 576-point k-mesh for the density of states): 29 s on 4 vCPUs (AMD EPYC).", "Our DFT code, r²SCAN+SOC single point with density of states (10 atoms, 72 k-points, 576-point k-mesh for the density of states): 28 s on 16 vCPUs (AMD EPYC).", "Together these used 26 vCPU-minutes."]}}